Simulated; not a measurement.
{"formula": "FePt", "space_group": "P4/mmm", "property": "lattice thermal conductivity", "of": {"temperature_K": 300}, "method": {"name": "the phonons' Boltzmann equation with three-phonon, four-phonon and isotope scattering but none by electrons or spins, and wave-like tunnelling between branches, on forces from r²SCAN", "program": "The DFT code, phono3py 4.13 and FourPhonon 1.3, with our own scripts for the force constants", "known_error": "In our test on six metals, against the lattice's part in published calculations that have the electrons' scattering, three came within 15% and three were about 2 to 4 times too high, and four carbides and nitrides that we checked for their high values were 4 to 9 times too high."}, "notes": ["The conductivity is a mean over directions, for the perfect lattice as it is at 0 K, whether or not that survives to this temperature.", "The force constants were fitted to the forces in 82 randomly displaced supercells, without the long-range forces of Born charges, which need a gap.", "The forces are those of its ferromagnetic order at 0 K. Heat that the spins carry is left out, and so is their scattering of phonons.", "In r²SCAN the crystal has no gap, or one of under 0.1 eV. Heat that electrons carry, which is most of a good metal's, is left out, and so is their scattering of phonons. In our test, InAs, InSb and black phosphorus, whose calculated gaps are under 0.1 eV, came within 13% of their measured conductivities. Cu, TiC and θ-TaN came within 15% of the lattice's part in published calculations that have that scattering, but W was 4 times as high. Al was about 2 to 3.5 times as high as published even without it.", "The strongest bonds set the cubic forces' share, which says little of a loosely held atom.", "The carriers' medians are weighted by the heat that each mode carries, and that of the free path needn't be the product of the other two. These medians follow whichever modes still carry the heat, so more scattering can raise them.", "Branches are counted from the lowest at each wavevector.", "The phonons' mesh has 10,625 wavevectors, and a listed mode's share of the heat is that of all its equivalent wavevectors together. The modes nearest Γ also stand for the longer waves that the mesh misses, so their shares, and those of the lowest frequencies, depend on the mesh.", "Tunnelling between branches is in the conductivity, and is left out of the shares of the heat and of the medians. Tunnelling isn't calculated again for any figure in grains, with one isotope or without four-phonon scattering.", "The grains' walls are taken to scatter every phonon.", "The heat capacity and the diffusivity too are the vibrations' alone.", "The supercells' electrons are smeared by 0.2 eV, which weakens any anomaly that comes from the Fermi surface.", "Wavevectors q are in the reciprocal axes of the conventional cell.", "The values leave out spin–orbit coupling.", "The remaining notes are on the crystal's structure and ground state.", "r²SCAN can give a metal moments that are too large, or that the real one lacks, and can choose the wrong order."], "structure": {"cell": {"a": 2.732, "c": 3.726}, "sites": [["Fe", "1a", 0, 0, 0], ["Pt", "1d", 0.5, 0.5, 0.5]], "relaxed_in": "r²SCAN", "starting_structure": "a measured one from the Crystallography Open Database"}, "values": {"conductivity_W_per_m_K": 8.6, "conductivity_by_axis_W_per_m_K": {"a": 9.8, "b": 9.8, "c": 6.2}, "isotopically_pure_conductivity_W_per_m_K": 8.6, "conductivity_in_100_nm_grains_W_per_m_K": 6.1, "lattice_thermal_diffusivity_mm2_per_s": 3.0, "isochoric_heat_capacity_MJ_per_m3_K": 2.83, "heat_carriers": {"median_free_path_nm": 16, "median_speed_km_per_s": 2.3, "median_lifetime_ps": 6.2, "percent_of_heat_capacity_that_carries_half_the_heat": 3.0}, "frequency_below_which_heat_is_carried_cm-1": {"50%": 63, "90%": 144}, "percent_of_heat_by_frequency_cm-1": {"0 to 20": 7, "20 to 40": 20, "40 to 60": 21, "60 to 80": 15, "80 to 100": 10, "100 to 120": 10, "120 to 140": 7, "140 to 160": 4, "160 to 180": 2, "over 180": 5}, "percent_of_heat_by_branch": {"1": 26, "2": 34, "3": 33, "4": 3, "5": 3, "6": 0}, "modes_that_carry_the_most_heat": [{"branch": 3, "at": "q = (0, 0, 1/17)", "equivalent_wavevectors": 2, "frequency_cm-1": 24, "speed_km_per_s": 4.5, "lifetime_ps": 290, "percent_of_heat": 3.9}, {"branch": 3, "at": "q = (1/25, 0, 0)", "equivalent_wavevectors": 4, "frequency_cm-1": 25, "speed_km_per_s": 5.0, "lifetime_ps": 120, "percent_of_heat": 3.5}, {"branch": 3, "at": "q = (1/25, 0, 1/17)", "equivalent_wavevectors": 8, "frequency_cm-1": 35, "speed_km_per_s": 4.8, "lifetime_ps": 44, "percent_of_heat": 2.2}, {"branch": 3, "at": "q = (1/25, 1/25, 0)", "equivalent_wavevectors": 4, "frequency_cm-1": 30, "speed_km_per_s": 4.3, "lifetime_ps": 89, "percent_of_heat": 1.8}, {"branch": 2, "at": "q = (1/25, 0, 0)", "equivalent_wavevectors": 4, "frequency_cm-1": 13, "speed_km_per_s": 2.7, "lifetime_ps": 160, "percent_of_heat": 1.4}, {"branch": 3, "at": "q = (1/25, 1/25, 1/17)", "equivalent_wavevectors": 8, "frequency_cm-1": 40, "speed_km_per_s": 4.4, "lifetime_ps": 34, "percent_of_heat": 1.3}, {"branch": 2, "at": "q = (1/25, 0, 1/17)", "equivalent_wavevectors": 8, "frequency_cm-1": 18, "speed_km_per_s": 2.4, "lifetime_ps": 99, "percent_of_heat": 1.2}, {"branch": 1, "at": "q = (1/25, 0, 1/17)", "equivalent_wavevectors": 8, "frequency_cm-1": 16, "speed_km_per_s": 2.5, "lifetime_ps": 88, "percent_of_heat": 1.2}], "heat_capacity_weighted_anharmonic_linewidth_percent_of_frequency": 2.8, "cubic_forces_at_classical_thermal_displacements_percent_of_harmonic": 16, "four_phonon_percent_of_heat_carrying_phonons_scattering": 8, "tunnelling_percent_of_conductivity": 1}, "ground_state": {"method": "r²SCAN", "program": "dft", "energy_above_hull_meV_per_atom": 0, "magnetic_order": "ferromagnetic"}, "notes_on_the_results": {"notes": ["The conductivity would be 9% higher without four-phonon scattering, and 3% lower in the relaxation-time approximation.", "Our own correction for the longest sound waves, which phono3py's mesh samples poorly, gives 8% of the conductivity.", "A separate calculation of its harmonic spectrum, by frozen waves, found no imaginary mode at its own wavevectors."]}, "run_times": {"this_property": ["Drawing of randomly displaced supercells: 1 s on 4 vCPUs (AMD EPYC).", "r²SCAN single point, 86 runs (spin-polarised): from 36 s (16 atoms, 84 k-points) to 9.0 min (30 atoms, 120 k-points) on 16 vCPUs, summing to 3.1 h.", "phono3py and FourPhonon, phonon Boltzmann transport with three-phonon scattering and randomly sampled four-phonon processes, after a fit of force constants to given forces (2 atoms, 10,625 three-phonon q-points): 4.8 min on 16 vCPUs (Intel Xeon).", "Together these used 50 vCPU-hours."]}}